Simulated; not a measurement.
{"formula": "Sc2Cu2Ge3", "space_group": "Cmcm", "property": "electric field gradients and quadrupole couplings", "method": {"name": "r²SCAN", "program": "dft", "known_error": "In our tests on 74 crystals, 83 quadrupole couplings of various elements lay typically 10% from the measured ones, and within 25% four times in five, though small ones can be far off."}, "notes": ["The gradients are for atoms at rest. Vzz is the tensor's principal value of largest size. A coupling is the size of eQVzz/h, for the isotope's tabulated quadrupole moment Q (Stone, IAEA, INDC(NDS)-0833, 2021). A site's number counts its element's sites in the structure's order."], "values": {"sites": {"Sc1": {"Vzz_1e21_V_per_m2": -1.04, "asymmetry": 0.13, "isotope": "45Sc", "quadrupole_coupling_size_MHz": 5.55, "highest_NQR_line_MHz": 1.19}, "Sc2": {"Vzz_1e21_V_per_m2": 1.33, "asymmetry": 0.51, "isotope": "45Sc", "quadrupole_coupling_size_MHz": 7.08, "highest_NQR_line_MHz": 1.48}, "Cu": {"Vzz_1e21_V_per_m2": -1.4, "asymmetry": 0.72, "Vzz_axis": "along c (towards a neighbouring Cu)", "isotope": "63Cu", "quadrupole_coupling_size_MHz": 7.46, "highest_NQR_line_MHz": 4.04}, "Ge1": {"Vzz_1e21_V_per_m2": 4.94, "asymmetry": 0.16, "isotope": "73Ge", "quadrupole_coupling_size_MHz": 23.4, "highest_NQR_line_MHz": 3.89}, "Ge2": {"Vzz_1e21_V_per_m2": -7.35, "asymmetry": 0.36, "isotope": "73Ge", "quadrupole_coupling_size_MHz": 34.8, "highest_NQR_line_MHz": 5.74}}}, "structure": {"cell": {"a": 4.035, "b": 17.361, "c": 6.557}, "sites": [["Sc", "4c", 0, 0.0504, 0.25], ["Sc", "4c", 0, 0.8451, 0.25], ["Cu", "8f", 0, 0.304, 0.556], ["Ge", "4c", 0, 0.2216, 0.25], ["Ge", "8f", 0, 0.4337, 0.059]], "relaxed_in": "r²SCAN", "starting_structure": "a calculated one from the Alexandria database"}, "ground_state": {"method": "r²SCAN", "program": "dft", "energy_above_hull_meV_per_atom": 44, "magnetic_order": "none"}, "notes_on_the_results": {"notes": ["By Löwdin's projections, Cu's d orbitals hold 9.71 electrons, and dxy + dx²−y² − (dxz + dyz)/2 − dz² is +0.01, with z along the axis of Vzz. These counts move charge from anions to cations, so they compare only between sites with like neighbours, and to about 0.03 electron. A positive imbalance makes Vzz more positive, but uneven p orbitals, which aren't counted, often outweigh it.", "At Sc1, Sc2, Ge1 and Ge2, a coarser mesh of k-points may change the gradient by up to a quarter, or by 0.04 × 10²¹ V/m² where it is small."]}, "run_times": {"this_property": ["r²SCAN single point with electric field gradients, 2 runs (14 atoms): 14 s (384 k-points) and 23 s (864 k-points) on 16 vCPUs (Intel Xeon).", "r²SCAN single point (14 atoms, 384 k-points): 13 s on 16 vCPUs (AMD EPYC).", "Together these used 13 vCPU-minutes."]}}